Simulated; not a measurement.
{"material": "amorphous SiO₂/largely crystalline HfO₂ with an oxide layer of Ce, at 10.9×10¹⁴ cations/cm²", "family": "thinner and thicker dipole layers between amorphous silica and largely crystalline hafnia", "design": {"dopant": "Ce", "codopant": null, "share": 50, "cations": 12}, "added_cations_1e14_per_cm2": {"Ce": 10.88}, "method": "Learned potentials made this structure. NEP89 quenched the two films, and PET-MAD relaxed them, and then, with every mass set to 25 u, melted the middle of the stack at 5000 K, held it at 3200 K for 4.5 ps, cooled it to 1400 K in 9 ps and then to 100 K, and relaxed it. r²SCAN at 500 eV (PAW, Γ point, dipole correction) then relaxed it for up to 12 steps, towards 0.12 eV/Å. Atoms tagged 0 stayed where the potentials put them, and those tagged 2 moved as one body. The undoped stacks' and crystalline oxides' values were calculated beforehand in the DFT code, with the same PAW files. A threshold shift is the vacuum step of a blank, which is the same stack with a layer of HfO₂, less this stack's. The blank's layer has as many cations as this one. What HSE06 adds to the blank is taken from a blank with eight. No cell was tested for whether bonds still join the silica to the hafnia.", "check_against_measurements": "At this dose the method failed its check. With La, Al and Y, mean shifts from the blank were 0.37 V off, where predicting no shift gives 0.29, though the three came out in the measured order. From the stack with no layer, which wasn't the check's zero, they were 0.20 V off. The measured values were interpolated or scaled from other doses, and the other elements and quantities are unchecked at this one. No measured shift was compared for Ce.", "limits": "There is no silicon channel, gate metal or fixed charge, and the layer was put at the interface by hand. The potentials have no explicit long-range electrostatics. PET-MAD's energies favour large dipoles more than r²SCAN's do, so it probably exaggerates differences between layers. The slab's free faces can set its gap. The melt's height is fixed by an assumed volume for each oxide, which the added thickness mostly repeats.", "note": "This is one small glass. Its step scatters from glass to glass by 0.6 to 1.2 V, depending on the layer, so only the mean of many is a prediction. A state's shares are as the DFT code divides it among the atoms, and another division would give other shares.", "zero_of_the_shifts": "The blank only adds HfO₂ to HfO₂, which should shift nothing, yet its vacuum step lies 0.41 ± 0.05 V from that of the stack with no layer, for an unknown cause. So the zero of these shifts is unsure by about that much, and those from the blank were mostly more negative than the measured ones.", "threshold_shift_of_all_cells_V": {"mean": -0.742, "standard_error": 0.063, "cells": 125, "mean_from_the_stack_with_no_layer": -0.341}, "r2SCAN": {"vacuum_step_hafnia_less_silica_eV": -0.503, "slab_gap_eV": 1.24, "highest_filled_state_shares": {"O": 0.91, "Si": 0.0, "Hf": 0.03, "Ce": 0.06}, "lowest_empty_state_shares": {"O": 0.04, "Si": 0.0, "Hf": 0.0, "Ce": 0.96}, "threshold_shift_V": -0.241, "largest_force_left_eV_per_angstrom": 0.222, "dopants": {"Ce": {"effective_coordination_number": 5.22, "oxygen_bond_angstrom": 2.249, "share_of_its_oxygens_on_Si": 0.37, "share_of_its_oxygens_on_Hf": 0.47}}, "Si_O_Si_bridges": 40, "oxygens_on_one_Si": 16, "O_O_bonds": 0}, "structure_from_the_learned_potentials": {"cell_angstrom": [10.5, 10.5, 31.0], "elements": "O O O Si O Si O Si O O O Si Si O Si O Si O O Si O O O Si Si O O O Si Si O Si O Si O Si O Si O Si O O Si O Si O O O O Si O O O O O O O O O O Si O Si O Si O O O O O Si O Hf Hf O Hf O O O O O O Hf O Hf Hf O Hf O Hf O O O O O Hf Hf Hf O O Hf O Hf O O O O Hf Hf O O O Hf O O O Hf O O Hf O O O Hf O O O O O O Hf O Hf O O O Hf O O Hf O O Hf O O O O O Ce Ce Ce O O O O Ce Ce O O Ce Ce O O O O Ce O O Ce Ce Ce O O Ce O O O O O O", "tags": "111010011010001111101001000000111001010101100100101101010011110010001110222112122122121111221112111212121121212122121122212221212111212212121221111111111111111111111111111111111111", "positions_angstrom": [[2.536, 5.852, 10.031], [2.712, 3.717, 11.468], [4.702, 0.28, 9.925], [3.048, 6.274, 8.55], [5.796, 5.543, 9.725], [3.704, 4.766, 6.085], [3.866, 1.414, 7.595], [7.214, 7.806, 11.574], [0.578, 9.128, 12.899], [5.513, 8.206, 5.47], [3.785, 3.85, 14.233], [8.765, 9.824, 6.403], [5.03, 0.634, 8.412], [2.208, 0.648, 5.646], [3.46, 10.317, 10.843], [5.729, 0.511, 12.774], [5.646, 7.058, 9.117], [7.23, 6.194, 11.821], [8.886, 1.787, 9.788], [8.962, 6.721, 6.594], [4.353, 5.764, 11.935], [8.94, 5.704, 7.874], [10.147, 10.12, 5.558], [2.842, 5.351, 11.556], [7.987, 1.631, 8.389], [7.657, 6.452, 5.623], [0.04, 3.918, 9.031], [5.44, 9.821, 7.52], [5.764, 9.775, 5.913], [8.961, 4.293, 8.67], [6.089, 8.221, 18.176], [6.81, 4.914, 10.858], [0.938, 1.374, 9.065], [3.611, 1.467, 5.995], [2.461, 5.691, 5.482], [8.63, 4.415, 14.845], [8.666, 0.412, 7.592], [5.168, 9.504, 13.049], [1.766, 6.825, 7.729], [1.004, 10.248, 9.212], [6.324, 6.992, 7.667], [8.128, 4.444, 10.033], [0.84, 9.315, 17.185], [6.371, 1.542, 8.462], [6.106, 6.777, 6.062], [9.266, 0.374, 12.502], [8.414, 3.063, 7.74], [5.112, 5.533, 5.659], [10.368, 9.753, 10.254], [1.471, 6.856, 6.12], [6.437, 8.052, 10.143], [1.894, 5.881, 12.784], [4.819, 0.511, 5.318], [8.833, 3.437, 13.557], [8.879, 8.308, 6.999], [4.145, 3.467, 19.008], [3.632, 4.993, 7.705], [3.628, 3.132, 5.672], [2.371, 9.695, 9.867], [6.315, 8.394, 12.801], [9.906, 9.514, 11.835], [7.013, 9.577, 19.982], [1.202, 9.896, 6.065], [1.726, 8.403, 5.585], [1.91, 2.412, 11.931], [1.096, 9.805, 7.669], [4.09, 7.516, 8.748], [7.354, 10.024, 5.586], [3.941, 9.234, 11.951], [0.42, 2.482, 11.31], [10.439, 2.418, 9.778], [10.402, 6.494, 5.852], [4.042, 9.563, 25.248], [9.299, 9.558, 25.26], [5.189, 0.81, 25.682], [2.991, 9.604, 21.525], [0.935, 7.979, 18.142], [0.263, 2.558, 23.863], [1.66, 7.761, 22.013], [5.515, 6.062, 23.863], [5.185, 4.313, 25.677], [4.169, 7.8, 21.755], [4.038, 6.06, 25.247], [8.045, 2.558, 23.677], [5.704, 0.674, 20.197], [1.38, 0.81, 24.145], [6.883, 4.391, 21.945], [0.411, 7.823, 20.32], [4.439, 6.144, 19.816], [8.282, 6.079, 21.594], [0.266, 9.56, 23.865], [8.04, 6.062, 23.676], [7.336, 5.383, 14.752], [6.599, 2.51, 20.254], [1.741, 6.112, 20.047], [1.375, 7.809, 24.141], [5.721, 4.414, 20.008], [2.859, 2.602, 21.577], [1.499, 9.556, 20.251], [2.749, 0.815, 25.621], [8.021, 9.234, 17.962], [10.442, 7.804, 25.675], [3.141, 6.05, 21.538], [5.185, 7.81, 25.678], [4.396, 9.584, 14.464], [9.482, 2.835, 19.858], [8.003, 0.81, 25.638], [5.615, 7.801, 20.21], [4.04, 2.56, 25.25], [1.659, 2.624, 19.878], [2.788, 6.056, 23.658], [9.469, 9.273, 19.686], [1.376, 4.308, 24.143], [2.794, 9.571, 23.66], [1.691, 0.88, 22.054], [5.52, 9.563, 23.868], [8.19, 2.625, 21.53], [2.589, 4.069, 16.74], [2.745, 4.311, 25.616], [9.297, 2.556, 25.26], [0.26, 6.057, 23.86], [9.459, 7.852, 21.824], [8.0, 7.811, 25.633], [6.63, 4.311, 24.159], [10.442, 4.307, 25.677], [5.197, 1.019, 18.257], [2.792, 2.558, 23.659], [8.374, 0.859, 18.257], [2.746, 7.812, 25.61], [9.345, 0.811, 21.519], [8.293, 9.535, 21.577], [3.706, 1.133, 16.097], [9.294, 6.056, 25.259], [6.88, 0.699, 22.04], [7.999, 4.309, 25.633], [8.049, 9.568, 23.677], [0.33, 4.356, 20.256], [10.446, 0.807, 25.68], [1.587, 9.293, 15.714], [6.634, 0.811, 24.162], [6.879, 7.835, 21.963], [5.519, 2.56, 23.869], [6.63, 7.811, 24.16], [6.837, 4.135, 18.252], [4.387, 9.48, 19.934], [9.787, 9.618, 16.753], [10.035, 5.184, 15.045], [0.357, 4.819, 18.214], [7.615, 1.825, 13.018], [4.755, 9.432, 17.004], [8.582, 5.364, 17.933], [9.643, 6.097, 20.023], [4.121, 1.021, 21.373], [9.403, 4.332, 21.814], [2.869, 1.135, 11.578], [0.075, 0.833, 19.713], [3.039, 2.247, 17.853], [8.516, 7.306, 17.527], [3.541, 7.754, 17.257], [2.385, 7.787, 14.129], [7.215, 1.894, 16.897], [7.019, 6.129, 19.978], [4.239, 6.894, 14.455], [6.135, 2.467, 14.702], [1.613, 4.319, 21.974], [2.332, 6.106, 17.761], [4.163, 4.219, 21.549], [8.423, 1.096, 14.949], [4.18, 1.752, 14.198], [10.488, 0.571, 14.793], [5.427, 5.301, 13.734], [8.474, 3.599, 16.265], [1.785, 6.351, 15.598], [1.447, 4.243, 14.852], [8.687, 8.424, 11.643], [6.782, 10.103, 16.565], [6.367, 3.77, 11.903], [1.372, 0.22, 17.924], [1.744, 2.219, 13.525], [0.59, 2.151, 15.786]]}, "structure_after_r2SCAN": {"cell_angstrom": [10.5, 10.5, 31.0], "elements": "O O O Si O Si O Si O O O Si Si O Si O Si O O Si O O O Si Si O O O Si Si O Si O Si O Si O Si O Si O O Si O Si O O O O Si O O O O O O O O O O Si O Si O Si O O O O O Si O Hf Hf O Hf O O O O O O Hf O Hf Hf O Hf O Hf O O O O O Hf Hf Hf O O Hf O Hf O O O O Hf Hf O O O Hf O O O Hf O O Hf O O O Hf O O O O O O Hf O Hf O O O Hf O O Hf O O Hf O O O O O Ce Ce Ce O O O O Ce Ce O O Ce Ce O O O O Ce O O Ce Ce Ce O O Ce O O O O O O", "tags": "111010011010001111101001000000111001010101100100101101010011110010001110222112122122121111221112111212121121212122121122212221212111212212121221111111111111111111111111111111111111", "positions_angstrom": [[2.509, 5.849, 10.01], [2.782, 3.767, 11.491], [4.657, 0.341, 9.926], [3.048, 6.274, 8.55], [5.808, 5.565, 9.703], [3.704, 4.766, 6.085], [3.866, 1.414, 7.595], [7.21, 7.868, 11.55], [0.727, 9.002, 12.588], [5.513, 8.206, 5.47], [3.804, 4.123, 14.156], [8.765, 9.824, 6.403], [5.03, 0.634, 8.412], [2.208, 0.648, 5.646], [3.412, 10.391, 10.835], [5.84, 0.622, 12.63], [5.645, 7.078, 9.111], [7.233, 6.251, 11.792], [8.883, 1.795, 9.793], [8.962, 6.721, 6.594], [4.376, 5.905, 11.87], [8.94, 5.704, 7.874], [10.147, 10.12, 5.558], [2.877, 5.422, 11.535], [7.987, 1.631, 8.389], [7.657, 6.452, 5.623], [0.04, 3.918, 9.031], [5.44, 9.821, 7.52], [5.764, 9.775, 5.913], [8.961, 4.293, 8.67], [5.954, 8.635, 17.828], [6.808, 4.951, 10.841], [0.945, 1.398, 9.046], [3.611, 1.467, 5.995], [2.461, 5.691, 5.482], [8.667, 4.746, 14.677], [8.666, 0.412, 7.592], [5.216, 9.66, 12.983], [1.766, 6.825, 7.729], [0.972, 10.27, 9.193], [6.324, 6.992, 7.667], [8.134, 4.455, 10.041], [0.833, 9.725, 16.96], [6.371, 1.542, 8.462], [6.106, 6.777, 6.062], [9.425, 0.412, 12.556], [8.414, 3.063, 7.74], [5.112, 5.533, 5.659], [10.285, 9.817, 10.181], [1.471, 6.856, 6.12], [6.433, 8.097, 10.12], [1.914, 5.976, 12.722], [4.819, 0.511, 5.318], [8.709, 3.768, 13.372], [8.879, 8.308, 6.999], [4.04, 3.132, 19.455], [3.632, 4.993, 7.705], [3.628, 3.132, 5.672], [2.321, 9.732, 9.895], [6.296, 8.468, 12.771], [9.935, 9.556, 11.787], [6.702, 10.172, 19.59], [1.202, 9.896, 6.065], [1.726, 8.403, 5.585], [1.878, 2.516, 11.916], [1.096, 9.805, 7.669], [4.09, 7.516, 8.748], [7.354, 10.024, 5.586], [3.95, 9.337, 11.939], [0.406, 2.554, 11.282], [10.435, 2.429, 9.752], [10.402, 6.494, 5.852], [3.768, 10.075, 24.854], [9.025, 10.07, 24.866], [4.915, 1.322, 25.288], [2.741, 10.097, 21.155], [0.748, 8.405, 17.888], [-0.011, 3.07, 23.469], [1.4, 8.274, 21.654], [5.24, 6.574, 23.469], [4.911, 4.825, 25.283], [3.908, 8.3, 21.301], [3.764, 6.571, 24.853], [7.771, 3.07, 23.283], [5.334, 1.318, 19.918], [1.106, 1.322, 23.751], [6.626, 4.839, 21.545], [0.126, 8.295, 20.019], [4.149, 6.54, 19.371], [8.029, 6.579, 21.209], [-0.008, 10.072, 23.471], [7.766, 6.574, 23.282], [7.404, 5.774, 14.737], [6.581, 2.985, 19.764], [1.471, 6.612, 19.752], [1.101, 8.321, 23.747], [5.473, 4.809, 19.778], [2.702, 3.081, 21.131], [1.21, 10.04, 19.895], [2.475, 1.327, 25.226], [7.86, 9.751, 17.688], [10.168, 8.316, 25.281], [2.885, 6.545, 21.202], [4.91, 8.322, 25.284], [4.419, 9.84, 14.367], [9.315, 3.303, 19.52], [7.729, 1.322, 25.244], [5.365, 8.291, 19.804], [3.765, 3.071, 24.856], [1.439, 3.127, 19.417], [2.514, 6.568, 23.264], [9.188, 9.725, 19.402], [1.102, 4.82, 23.748], [2.52, 10.083, 23.266], [1.39, 1.435, 21.573], [5.246, 10.075, 23.474], [8.026, 3.102, 21.166], [2.828, 4.568, 16.763], [2.471, 4.823, 25.222], [9.023, 3.068, 24.866], [-0.014, 6.569, 23.466], [9.169, 8.327, 21.492], [7.726, 8.323, 25.239], [6.356, 4.823, 23.765], [10.168, 4.819, 25.283], [5.062, 1.52, 17.832], [2.518, 3.07, 23.265], [8.306, 1.338, 18.038], [2.472, 8.324, 25.216], [9.094, 1.287, 21.173], [7.98, 10.045, 21.188], [3.542, 1.533, 15.734], [9.02, 6.568, 24.865], [6.608, 1.248, 21.643], [7.725, 4.821, 25.239], [7.775, 10.08, 23.283], [0.106, 4.85, 19.862], [10.172, 1.319, 25.286], [1.382, 9.664, 15.402], [6.36, 1.323, 23.768], [6.596, 8.355, 21.534], [5.245, 3.072, 23.475], [6.355, 8.323, 23.766], [6.451, 4.638, 17.813], [4.123, 10.038, 19.5], [9.798, 10.239, 16.666], [10.094, 5.473, 14.686], [0.22, 5.351, 17.842], [7.694, 2.004, 12.9], [4.611, 9.968, 16.774], [8.272, 5.94, 17.544], [9.366, 6.591, 19.612], [3.889, 1.35, 21.32], [9.162, 4.86, 21.43], [2.815, 1.199, 11.605], [-0.117, 1.309, 19.43], [2.757, 2.612, 17.523], [8.403, 7.873, 17.108], [3.279, 8.362, 16.94], [2.335, 8.095, 13.939], [7.029, 2.449, 16.859], [6.727, 6.576, 19.624], [4.225, 7.131, 14.346], [6.179, 2.714, 14.524], [1.394, 4.765, 21.553], [2.205, 6.622, 17.584], [3.965, 4.82, 21.306], [8.584, 1.525, 14.83], [4.255, 2.061, 13.91], [10.57, 1.093, 14.86], [5.445, 5.607, 13.72], [8.515, 3.991, 16.131], [1.714, 6.72, 15.408], [1.543, 4.61, 14.756], [8.667, 8.51, 11.641], [6.689, 10.649, 16.299], [6.314, 3.803, 11.847], [1.553, 0.588, 17.581], [1.682, 2.424, 13.507], [0.881, 2.779, 15.933]]}, "run_times": ["melt and quench of 2 cells with the learned potential PET-MAD, 64 runs (180 atoms): 2,544 to 5,465 s each on 4 vCPUs (AMD EPYC, Intel Xeon).", "r²SCAN relaxation, 127 runs (180 atoms): 558 to 12,392 s each on 16 vCPUs (AMD EPYC, Intel Xeon).", "HSE06 single point, 4 runs (180 atoms): 775 to 987 s each on 16 vCPUs (AMD EPYC, Intel Xeon)."]}